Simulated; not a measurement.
{"formula": "Mn2Sb2O7", "space_group": "P3_121", "property": "electric field gradients and quadrupole couplings", "method": {"name": "r²SCAN+U (U = 1.7 eV on Mn)", "program": "dft", "known_error": "In our tests on 74 crystals, none a known magnet or with a U, 83 quadrupole couplings lay typically 10% from the measured ones, but small ones can be far off, and in four salts with nearly degenerate d orbitals Fe's Mössbauer splittings were mostly 1.6 to 3 times too large."}, "notes": ["The gradients are for atoms at rest. Vzz is the tensor's principal value of largest size. A coupling is the size of eQVzz/h, for the isotope's tabulated quadrupole moment Q (Stone, IAEA, INDC(NDS)-0833, 2021). A site's number counts its element's sites in the structure's order.", "Spin–orbit coupling is left out, which can move the gradients at and beside Sb. In our tests it moved some heavy elements' by next to nothing, and Bi's in Bi₂Se₃ by over half.", "The gradients are those of the magnetic state, whose order, uneven filling of the orbitals or slight distortion can give a site a gradient or an asymmetry that the structure's symmetry forbids. Where it makes a site's atoms differ, the largest is given. An NQR line leaves out the hyperfine field of that order, which would split it.", "The remaining notes are on the crystal's structure and ground state.", "In our tests on oxides of divalent Mn or Ni, the gap in r²SCAN with a U was mostly too narrow, by up to 1.8 eV.", "r²SCAN+U can choose the wrong magnetic order, or give one to a crystal that really has none."], "caution": "Some of these results are doubtful; see the notes after them.", "structure": {"cell": {"a": 7.237, "c": 17.362}, "sites": [["Mn", "3a", 0.132, 0, "1/3"], ["Mn", "3b", 0.1816, 0, "5/6"], ["Mn", "6c", 0.1244, 0.4873, 0.3302], ["Sb", "3a", 0.6874, 0, "1/3"], ["Sb", "3b", 0.6664, 0, "5/6"], ["Sb", "6c", 0.1635, 0.5002, 0.8293], ["O", "6c", 0.031, 0.2286, 0.5298], ["O", "6c", 0.0373, 0.1848, 0.0545], ["O", "6c", 0.0558, 0.6126, 0.4645], ["O", "6c", 0.0589, 0.6896, 0.0535], ["O", "6c", 0.1529, 0.5605, 0.72], ["O", "6c", 0.1751, 0.435, 0.9374], ["O", "6c", 0.1974, 0.5544, 0.1905]], "relaxed_in": "r²SCAN+U (U = 1.7 eV on Mn)", "starting_structure": "a measured one from the Crystallography Open Database"}, "values": {"sites": {"Mn1": {"Vzz_1e21_V_per_m2": 0.95, "asymmetry": 0.19, "isotope": "55Mn", "quadrupole_coupling_size_MHz": 7.58, "highest_NQR_line_MHz": 2.26}, "Mn2": {"Vzz_1e21_V_per_m2": -14.9, "asymmetry": 0.39, "isotope": "55Mn", "quadrupole_coupling_size_MHz": 119, "highest_NQR_line_MHz": 34.6}, "Mn3": {"Vzz_1e21_V_per_m2": -5.84, "asymmetry": 0.4, "isotope": "55Mn", "quadrupole_coupling_size_MHz": 46.6, "highest_NQR_line_MHz": 13.6}, "Sb1": {"Vzz_1e21_V_per_m2": 3.98, "asymmetry": 0.13, "Vzz_axis": "at 49° to its shortest bond (to O)", "isotope": "121Sb", "quadrupole_coupling_size_MHz": 52.2, "highest_NQR_line_MHz": 15.6}, "Sb2": {"Vzz_1e21_V_per_m2": -8.71, "asymmetry": 0.38, "Vzz_axis": "along c (towards a neighbouring O)", "isotope": "121Sb", "quadrupole_coupling_size_MHz": 114, "highest_NQR_line_MHz": 33.4}, "Sb3": {"Vzz_1e21_V_per_m2": -2.01, "asymmetry": 0.71, "Vzz_axis": "towards a neighbouring O", "isotope": "121Sb", "quadrupole_coupling_size_MHz": 26.4, "highest_NQR_line_MHz": 7.33}, "O1": {"Vzz_1e21_V_per_m2": 8.7, "asymmetry": 0.92, "isotope": "17O", "quadrupole_coupling_size_MHz": 5.39, "highest_NQR_line_MHz": 1.44}, "O2": {"Vzz_1e21_V_per_m2": 6.85, "asymmetry": 0.26, "isotope": "17O", "quadrupole_coupling_size_MHz": 4.24, "highest_NQR_line_MHz": 1.26}, "O3": {"Vzz_1e21_V_per_m2": 9.76, "asymmetry": 0.43, "isotope": "17O", "quadrupole_coupling_size_MHz": 6.04, "highest_NQR_line_MHz": 1.75}, "O4": {"Vzz_1e21_V_per_m2": 8.81, "asymmetry": 0.32, "isotope": "17O", "quadrupole_coupling_size_MHz": 5.45, "highest_NQR_line_MHz": 1.6}, "O5": {"Vzz_1e21_V_per_m2": -9.63, "asymmetry": 0.9, "isotope": "17O", "quadrupole_coupling_size_MHz": 5.96, "highest_NQR_line_MHz": 1.6}, "O6": {"Vzz_1e21_V_per_m2": 9.48, "asymmetry": 0.88, "isotope": "17O", "quadrupole_coupling_size_MHz": 5.87, "highest_NQR_line_MHz": 1.58}, "O7": {"Vzz_1e21_V_per_m2": 8.28, "asymmetry": 0.84, "isotope": "17O", "quadrupole_coupling_size_MHz": 5.13, "highest_NQR_line_MHz": 1.39}}}, "ground_state": {"method": "r²SCAN+U", "program": "dft", "energy_above_hull_meV_per_atom": 21, "magnetic_order": "ferrimagnetic", "kind_of_order_is_decided_in_this_method": false}, "notes_on_the_results": {"notes": ["By Löwdin's projections, Sb1's p orbital along the axis of Vzz holds 0.60 electrons, and the two across it 0.59 each on average; Sb2's p orbital along the axis of Vzz holds 0.60 electrons, and the two across it 0.59 each on average; Sb3's p orbital along the axis of Vzz holds 0.59 electrons, and the two across it 0.59 each on average. These counts move charge from anions to cations, so they compare only between sites with like neighbours, and to about 0.03 electron. In our tests an imbalance of under 0.2 electron followed the gradient poorly.", "Where the asymmetry is near 1, Vzz's sign and axis say little.", "The remaining notes are on the crystal's structure and ground state.", "The magnetic order is undecided, since the lowest states are too close to rank with confidence.", "The gap depends on the order: in r²SCAN+U and on the same k-points, another state, with a net moment of 5.0 μB per formula unit, has a gap that is 0.08 eV narrower."]}, "run_times": {"this_property": ["r²SCAN+U single point with electric field gradients (66 atoms, 72 k-points, spin-polarised): 4.7 min on 16 vCPUs (AMD EPYC).", "r²SCAN+U single point (66 atoms, 72 k-points, spin-polarised): 5.1 min on 16 vCPUs (AMD EPYC).", "Together these used 2.6 vCPU-hours."]}}